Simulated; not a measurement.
{"formula": "MgFeRhO4", "space_group": "P4_122", "property": "lattice thermal conductivity", "of": {"temperature_K": 300}, "method": {"name": "the phonons' Boltzmann equation with three-phonon, four-phonon and isotope scattering but none by spins, and wave-like tunnelling between branches, on forces from r²SCAN+U", "program": "The DFT code, phono3py 4.13 and FourPhonon 1.3, with our own scripts for the force constants", "known_error": "In our test of r²SCAN near 300 K on 44 crystals that are bonded in three dimensions, it lay typically 13% above single crystals' measured values and 50% above polycrystals', and one in ten was off by a factor of 2. None of those was a metal or a magnet, or held hydrogen."}, "notes": ["The conductivity is a mean over directions, for the perfect lattice as it is at 0 K, whether or not that survives to this temperature.", "The force constants were fitted to the forces in 26 randomly displaced supercells, with Born charges found by perturbation theory with PBEsol+U, on the crystal as relaxed in that, with a U of 3.5 eV on Fe.", "The forces are those of the antiferromagnetic state that was calculated, at 0 K. Heat that the spins carry is left out, and so is their scattering of phonons. That scattering would lower the lattice's part, above all where the spins are disordered. In our test at 300 K, MnF₂, MnO and MnTe, and NiO and Fe₂O₃ with a U, came out at 0.7 to 1.4 times their measured conductivities, but Cr₂O₃ at 3.4 times.", "The strongest bonds set the cubic forces' share, which says little of a loosely held atom.", "The carriers' medians are weighted by the heat that each mode carries, and that of the free path needn't be the product of the other two. These medians follow whichever modes still carry the heat, so more scattering can raise them.", "Branches are counted from the lowest at each wavevector.", "The phonons' mesh has 245 wavevectors, and a listed mode's share of the heat is that of all its equivalent wavevectors together. The modes nearest Γ also stand for the longer waves that the mesh misses, so their shares, and those of the lowest frequencies, depend on the mesh.", "Tunnelling between branches is in the conductivity, and is left out of the shares of the heat and of the medians.", "The crystal is taken as perfectly ordered, and any mixing of its elements on one kind of site, as in a solid solution, would usually lower the conductivity, and greatly if their masses differ widely.", "An element's sites are numbered in the order in which the structure lists them.", "The heat capacity and the diffusivity too are the vibrations' alone.", "Wavevectors q are in the reciprocal axes of the conventional cell.", "The remaining notes are on the crystal's structure and ground state.", "In our tests on oxides, the gap in r²SCAN with a U missed measured ones by 0.5 eV on average, and was about as often too wide as too narrow.", "r²SCAN+U can choose the wrong magnetic order, or give one to a crystal that really has none."], "structure": {"cell": {"a": 5.995, "c": 8.524}, "sites": [["Mg", "4c", 0.2539, 0.2539, 0.375], ["Fe", "4a", 0, 0.2465, 0], ["Rh", "4b", 0.5, 0.2437, 0], ["O", "8d", 0.0126, 0.2464, 0.7612], ["O", "8d", 0.249, 0.4767, 0.99]], "relaxed_in": "r²SCAN+U (U = 2.5 eV on Fe)", "starting_structure": "a calculated one from the Open Quantum Materials Database"}, "values": {"conductivity_W_per_m_K": 25, "conductivity_by_axis_W_per_m_K": {"a": 24, "b": 24, "c": 26}, "isotopically_pure_conductivity_W_per_m_K": 25, "conductivity_in_100_nm_grains_W_per_m_K": 9.7, "conductivity_by_axis_within_one_100_nm_grain_W_per_m_K": {"a": 9.5, "b": 9.5, "c": 10}, "frequency_below_which_heat_is_carried_in_100_nm_grains_cm-1": {"50%": 91, "90%": 177}, "percent_of_heat_by_the_lowest_three_branches_in_100_nm_grains": 65, "lattice_thermal_diffusivity_mm2_per_s": 8.7, "isochoric_heat_capacity_MJ_per_m3_K": 2.82, "heat_carriers": {"median_free_path_nm": 170, "median_speed_km_per_s": 3.5, "median_lifetime_ps": 41, "percent_of_heat_capacity_that_carries_half_the_heat": 0.66}, "frequency_below_which_heat_is_carried_cm-1": {"50%": 72, "90%": 121}, "percent_of_heat_by_frequency_cm-1": {"0 to 40": 19, "40 to 60": 22, "60 to 80": 20, "80 to 100": 17, "100 to 120": 11, "120 to 140": 5, "140 to 160": 1, "over 160": 5}, "percent_of_heat_by_branch": {"1": 23, "2": 31, "3": 27, "4": 6, "5": 6, "6": 0, "7 to 84": 6}, "modes_that_carry_the_most_heat": [{"branch": 3, "at": "q = (1/7, 0, 1/5)", "equivalent_wavevectors": 8, "frequency_cm-1": 79, "speed_km_per_s": 6.8, "lifetime_ps": 53, "percent_of_heat": 6.9}, {"branch": 3, "at": "q = (1/7, 0, 0)", "equivalent_wavevectors": 4, "frequency_cm-1": 55, "speed_km_per_s": 6.7, "lifetime_ps": 79, "percent_of_heat": 6.0}, {"branch": 2, "at": "q = (1/7, 0, 0)", "equivalent_wavevectors": 4, "frequency_cm-1": 30, "speed_km_per_s": 3.7, "lifetime_ps": 220, "percent_of_heat": 5.1}, {"branch": 3, "at": "q = (1/7, 1/7, 1/5)", "equivalent_wavevectors": 8, "frequency_cm-1": 93, "speed_km_per_s": 6.3, "lifetime_ps": 32, "percent_of_heat": 3.2}, {"branch": 2, "at": "q = (1/7, 0, 1/5)", "equivalent_wavevectors": 8, "frequency_cm-1": 36, "speed_km_per_s": 3.3, "lifetime_ps": 95, "percent_of_heat": 3.0}, {"branch": 3, "at": "q = (0, 0, 1/5)", "equivalent_wavevectors": 2, "frequency_cm-1": 53, "speed_km_per_s": 6.7, "lifetime_ps": 69, "percent_of_heat": 2.6}, {"branch": 2, "at": "q = (1/7, 1/7, 1/5)", "equivalent_wavevectors": 8, "frequency_cm-1": 49, "speed_km_per_s": 3.5, "lifetime_ps": 77, "percent_of_heat": 2.5}, {"branch": 3, "at": "q = (1/7, 1/7, 0)", "equivalent_wavevectors": 4, "frequency_cm-1": 74, "speed_km_per_s": 6.4, "lifetime_ps": 41, "percent_of_heat": 2.4}], "heat_capacity_weighted_anharmonic_linewidth_percent_of_frequency": 1.0, "cubic_forces_at_classical_thermal_displacements_percent_of_harmonic": 16, "four_phonon_percent_of_heat_carrying_phonons_scattering": 3, "tunnelling_percent_of_conductivity": 2}, "ground_state": {"method": "r²SCAN+U", "program": "dft", "energy_above_hull_meV_per_atom": 6, "magnetic_order": "antiferromagnetic"}, "notes_on_the_results": {"notes": ["The conductivity would be 3% higher without four-phonon scattering, and 1% higher in the relaxation-time approximation.", "Our own correction for the longest sound waves, which phono3py's mesh samples poorly, gives 17% of the conductivity.", "The grains' walls are taken to scatter every phonon. The conductivity in grains includes 0.48 W/(m K) of tunnelling, which was calculated again with the walls' scattering added to the modes' widths. The values by axis within one grain include tunnelling.", "By the fitted force constants, the lowest optical mode at Γ is 119 cm⁻¹, moving the atoms mostly perpendicular to c, with 53% of its kinetic energy on Rh, 25% on O (12% on O1 and 12% on O2) and 22% on Fe; and the lowest mode of the waves that double the cell, at Z, is 71 cm⁻¹, moving the atoms mostly perpendicular to c, with 41% of its kinetic energy on Rh, 25% on O (13% on O2 and 12% on O1), 25% on Fe and 10% on Mg. A mode can be low because its atoms are heavy, so these shares needn't show which atom is held most loosely.", "A separate calculation of its harmonic spectrum, by frozen waves, found no imaginary mode at its own wavevectors."]}, "run_times": {"this_property": ["Drawing of randomly displaced supercells: 4 s on 4 vCPUs (AMD EPYC).", "r²SCAN+U single point, 30 runs (spin-polarised): from 97 s (168 atoms, 4 k-points) to 11 min (280 atoms, 2×2×2 k-mesh) on 16 vCPUs (Intel Xeon), summing to 2.0 h.", "PBEsol+U single point, 3 runs (56 atoms, spin-polarised): from 63 s (3×3×3 k-mesh) to 2.5 min (128 k-points) on 16 vCPUs (Intel Xeon), summing to 5.3 min.", "PBEsol+U relaxation (56 atoms, 36 k-points, spin-polarised, 6 steps): 1.7 min on 16 vCPUs (Intel Xeon).", "PBEsol+U single point with band energies, 2 runs (56 atoms, 5×5×5 k-mesh, spin-polarised): 2.7 min (bands at 16 k-points) and 2.8 min (bands at 46 k-points) on 16 vCPUs (Intel Xeon).", "PBEsol+U DFPT permittivity and Born charges with their ground state (56 atoms, 36 k-points, further k-points of its own for the field's response, spin-polarised): 2.7 min on 16 vCPUs (Intel Xeon).", "phono3py and FourPhonon, phonon Boltzmann transport with three-phonon scattering and randomly sampled four-phonon processes, after a fit of force constants to given forces (28 atoms, 245 three-phonon q-points): 4.4 min on 16 vCPUs (Intel Xeon).", "Together these used 37 vCPU-hours."]}}